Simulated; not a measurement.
{"step": "H in the N vacancy → the vacancy + H on a nearby anion, in a cell of charge +2", "site": "a vacancy of N", "place": "5.9 Å into the Al₀.₂₅Ga₀.₇₅N from interface 2, the N face, (000-1), of Al₀.₂₅Ga₀.₇₅N under Si₃N₄", "stack": "Si₃N₄ on the polar faces of Al₀.₂₅Ga₀.₇₅N", "series": ["the reactions of one N vacancy (at N63, a vacancy of N) in a stack of Si₃N₄ on the polar faces of Al₀.₂₅Ga₀.₇₅N, by the reagent", "the step H in the N vacancy → the vacancy + H on a nearby anion, in a cell of charge +2, at the N vacancy of Al₀.₂₅Ga₀.₇₅N in a stack of Si₃N₄ on the polar faces of Al₀.₂₅Ga₀.₇₅N, by its depth at interface 1, the metal face, (0001), of Al₀.₂₅Ga₀.₇₅N under Si₃N₄"], "model": "The clean cell has 292 atoms and is 11.5 × 11.5 Å in the plane. It repeats 12 Å of Al₀.₂₅Ga₀.₇₅N and 11 Å of amorphous Si₃N₄, with no vacuum. In the plane the Al₀.₂₅Ga₀.₇₅N has r²SCAN's lattice constant of GaN (a = 3.184 Å). About a quarter of each plane's cations are Al, at random, but its band edges are an ordered alloy's. The film is one small network of about 3.0 g/cm³, which stands in for the glass. 10% of its atoms are H, which its band edges and permittivity leave out. Interface 1 has ten Ga–N and three Al–N bonds to the film. Interface 2 has seven N–Si bonds to the film, with three threefold N atoms left unbonded to it. Both faces' bonding was chosen by counting electrons, to fill every bond and to offset the crystal's polarisation. In r²SCAN the highest filled level, which lies mostly on N in the film, is 0.5 eV over the channel's valence edge. The cell has one twofold N atom, five fourfold N atoms and one fivefold Si atom. The cell has the bonds of a model of Si₃N₄ on the polar faces of GaN. That is one of 48 networks that were annealed by switching bonds under a model of springs, with 21 H atoms on chosen sorts of site. The learned potential PET-MAD relaxed the lowest, and r²SCAN chose among eight for a low energy, a clean gap, a small field in the channel and a usual density. The cell was aged until 47 anneals and pushes with PET-MAD proposed nothing that r²SCAN put 0.01 eV lower. r²SCAN then relaxed its atoms and its period. A real interface has many local structures, and this is only one.", "method": "Plane-wave PAW DFT in our DFT code, with waves that fade out about a cutoff of 510 eV and end at 561, the one k-point (¼, ¼, ¼) and 0.01 eV of Gaussian smearing. A model of springs sketched routes for this step, with its possible partners and the sides from which they meet. A learned potential followed those, and proposed 4 routes. The meta-GGA r²SCAN took a single point at each one's top, and relaxed the ends of each, with all atoms free in a fixed lattice. It ran a climbing-image nudged elastic band of five inner images on 3 of them, and the one with about the lowest top is given, with a preference for the named bonds and for low ends. The screened hybrid HSE06 then relaxed that route's ends and band again. The values in the double range-separated hybrid HISS are single points on HSE06's structures. A charge's periodic images are removed by this study's own solution of Komsa and Pasquarello's model for layered dielectrics. A band edge is the bulk's in the same functional, lined up by the potential in its layer. Every functional's start, top and end were solved with a search for lower electronic states. This is one step at one site of one model, and another mechanism can be lower. The energies have no vibrations, tunnelling or temperature.", "known_errors": "Against 10 measured activation energies of H₂'s reaction with dangling bonds and of the H's loss, with zero-point terms, HSE06 was 0.35 eV off on average (16% of their size). That missed our marks, but beat predicting no change between like cases. The others' mean misses were: HISS 0.36 eV (17%), r²SCAN 0.39 eV (18%). At the Si and Ge of a channel, its barriers counted from H₂ in the gas were on average 0.33 eV too low (21%), and its energies to free an H atom 0.48 eV too high (18%). Some of the measured barriers count from H₂ dissolved in the oxide, which could move that first error by 0.1 eV (6%) either way. Those are all in Si, SiGe, SiC or SiO₂, and no other material's, passivant's or step's energy was checked. In 162 cases drawn at random, a wider search from another seed found a top over 0.1 eV lower in r²SCAN for 11, by up to 1.05 eV (65% of its barrier). In 124 cases, VASP's r²SCAN barrier on the same structures differed by 0.01 eV on average (0.9%).", "conventions": "The reaction energy is the end's less the start's. Each is this route's own local minimum, with the reactants or the products side by side, and their lowest form can lie well under it. Atoms keep their numbers in the clean stack, but for added ones and the site's own H, which follow those, and z runs across the layers. Each near atom is given in one periodic image, so a bond may cross the cell's edge. An IAO charge is an atom's charge in our DFT code's intrinsic atomic orbitals. This thin cell's gap is wider than the bulk's, so it can hold a carrier on atoms that it would leave in a thick layer.", "bonds_in_HSE06": {"broken": ["Al50–N65"], "formed": ["N5–Al50", "N65–H293"]}, "barrier_eV": {"HSE06": 2.26, "HISS": 2.52, "r²SCAN": 2.23}, "reverse_barrier_eV": {"HSE06": 1.95, "HISS": 2.14, "r²SCAN": 1.79}, "reaction_energy_eV": {"HSE06": 0.31, "HISS": 0.38, "r²SCAN": 0.43}, "agreement_of_the_functionals": {"spread_of_the_barrier": "0.29 eV, or 13% of HSE06's barrier", "all_give_the_reaction_energy_one_sign": true}, "paths": {"HSE06": {"distance_along_it_angstrom": [0.0, 0.48, 1.17, 1.68, 2.3, 3.14, 3.81], "uncorrected_energy_eV": [0.0, 0.14, 1.2, 2.26, 1.29, 0.52, 0.35], "lengths_angstrom": {"N5–Al50": [2.87, 2.83, 2.71, 2.64, 2.38, 1.94, 1.92], "Al50–N65": [1.95, 1.96, 2.01, 2.04, 2.2, 2.83, 2.97], "N65–H293": [3.07, 2.73, 2.09, 1.48, 1.04, 1.02, 1.01], "Al81–H293": [2.14, 1.98, 1.82, 1.77, 1.98, 2.22, 2.44]}}, "r²SCAN": {"distance_along_it_angstrom": [0.0, 0.51, 1.16, 1.67, 2.35, 3.1, 3.81], "uncorrected_energy_eV": [0.0, 0.17, 1.22, 2.23, 1.36, 0.66, 0.48], "lengths_angstrom": {"N5–Al50": [2.91, 2.87, 2.78, 2.7, 2.38, 1.95, 1.92], "Al50–N65": [1.94, 1.95, 1.99, 2.02, 2.23, 2.82, 2.97], "N65–H293": [3.05, 2.68, 2.07, 1.47, 1.04, 1.02, 1.01], "Al81–H293": [2.12, 1.95, 1.81, 1.77, 2.01, 2.21, 2.46]}}}, "hydrogen's_vibrations_in_r²SCAN": {"moving_atoms_with_all_others_held": ["H293"], "harmonic_modes_per_cm": {"start": [691, 733, 746], "top": ["1335i", 838, 1447], "end": [631, 767, 3438]}, "zero_point_energy_to_add_eV": {"barrier": {"H": 0.007, "D": 0.005}, "reverse_barrier": {"H": -0.158, "D": -0.112}, "reaction_energy": {"H": 0.165, "D": 0.117}}}, "rates": {"about": "Estimates as (kT/h) exp(−barrier/kT), with any zero-point term above, and with no entropy or tunnelling. They are for atoms that already lie as at that end, so the supply of a reactant isn't in them. A barrier under 0.15 eV has none, nor has a path with no top between its ends, or an end that is held or that lies over a dip. The isotope ratio is from the harmonic partition functions of the modes above. An error of 0.1 eV is a factor of 18 at 125 °C, and of 6 at 400 °C.", "forward at 125 °C": {"log10_per_second": {"HSE06": -15.8, "HISS": -19.1, "r²SCAN": -15.4}, "spread_in_decades": 3.7, "rate_over_that_with_D_for_every_moving_H": 1.1}, "forward at 400 °C": {"log10_per_second": {"HSE06": -3.8, "HISS": -5.8, "r²SCAN": -3.6}, "spread_in_decades": 2.2, "rate_over_that_with_D_for_every_moving_H": 1.3}, "reverse at 125 °C": {"log10_per_second": {"HSE06": -9.8, "HISS": -12.2, "r²SCAN": -7.7}, "spread_in_decades": 4.5, "rate_over_that_with_D_for_every_moving_H": 4.3}, "reverse at 400 °C": {"log10_per_second": {"HSE06": -0.3, "HISS": -1.7, "r²SCAN": 0.9}, "spread_in_decades": 2.6, "rate_over_that_with_D_for_every_moving_H": 2.5}}, "electrons_in_HSE06": {"gap of Al₀.₂₅Ga₀.₇₅N, eV": 3.72, "start": {"iao_charges": {"H293": -0.21, "Al88": 1.06, "Al81": 1.06, "Ga48": 0.81, "Ga89": 0.85, "N65": -0.96}, "localised orbitals over the valence edge of Al₀.₂₅Ga₀.₇₅N": [{"eV": 3.48, "spin": "both", "filling": 0.0, "largest_shares": {"Ga89": 0.19, "H293": 0.17, "N104": 0.07, "Ga48": 0.06}}]}, "top": {"iao_charges": {"H293": 0.14, "Al88": 0.98, "Al81": 1.0, "Ga48": 0.62, "Ga89": 0.8, "N65": -0.9}, "localised orbitals over the valence edge of Al₀.₂₅Ga₀.₇₅N": [{"eV": -0.51, "spin": "both", "filling": 1.0, "largest_shares": {"H293": 0.09, "N65": 0.08, "N5": 0.07, "Ga48": 0.06}}, {"eV": 2.52, "spin": "both", "filling": 0.0, "largest_shares": {"Ga89": 0.23, "H293": 0.16, "N65": 0.09, "Ga83": 0.05}}]}, "end": {"iao_charges": {"H293": 0.25, "Al88": 1.0, "Al81": 0.97, "Ga48": 0.6, "Ga89": 0.67, "N65": -0.84}, "localised orbitals over the valence edge of Al₀.₂₅Ga₀.₇₅N": [{"eV": 3.49, "spin": "both", "filling": 0.0, "largest_shares": {"Ga89": 0.2, "Ga48": 0.17, "N104": 0.06, "Al81": 0.05}}]}}, "ends_in_HSE06": {"start": [{"atom": "H293", "bonds_angstrom": {}}, {"atom": "Al88", "bonds_angstrom": {"N62": 1.828, "N103": 1.837, "N70": 1.845}, "bond_angles_degrees": [114.2, 114.9, 116.3]}, {"atom": "Al81", "bonds_angstrom": {"N96": 1.836, "N65": 1.84, "N66": 1.846}, "bond_angles_degrees": [113.3, 115.6, 117.3]}, {"atom": "Ga48", "bonds_angstrom": {"N36": 1.874, "N43": 1.894, "N44": 1.895}, "bond_angles_degrees": [111.4, 116.2, 116.6]}, {"atom": "Ga89", "bonds_angstrom": {"N104": 1.871, "N75": 1.871, "N73": 1.881}, "bond_angles_degrees": [115.8, 116.2, 117.4]}, {"atom": "N65", "bonds_angstrom": {"Al81": 1.84, "Al50": 1.949, "Ga78": 1.97, "Ga83": 1.984}, "bond_angles_degrees": [102.6, 107.0, 109.0, 110.8, 112.9, 113.9]}], "end": [{"atom": "H293", "bonds_angstrom": {"N65": 1.008}}, {"atom": "Al88", "bonds_angstrom": {"N62": 1.846, "N103": 1.848, "N70": 1.856}, "bond_angles_degrees": [112.1, 114.4, 114.8]}, {"atom": "Al81", "bonds_angstrom": {"N96": 1.841, "N66": 1.856, "N65": 1.874}, "bond_angles_degrees": [103.3, 114.2, 116.3]}, {"atom": "Ga48", "bonds_angstrom": {"N36": 1.945, "N44": 1.952, "N43": 1.953}, "bond_angles_degrees": [105.0, 108.0, 108.8]}, {"atom": "Ga89", "bonds_angstrom": {"N75": 1.921, "N104": 1.925, "N73": 1.933}, "bond_angles_degrees": [109.2, 109.8, 111.7]}, {"atom": "N65", "bonds_angstrom": {"H293": 1.008, "Al81": 1.874, "Ga78": 1.974, "Ga83": 1.987}, "bond_angles_degrees": [94.2, 106.6, 110.6, 112.1, 112.7, 119.0]}]}, "near_atoms_in_HSE06_angstrom": {"start": {"H293": [-1.36, 0.61, 0.3], "N65": [1.64, -0.06, 0.25], "Al81": [0.57, 1.26, 0.96], "Ga48": [-1.4, 0.73, -1.81], "Ga78": [1.21, -1.85, 0.95], "Al88": [-1.92, -1.31, 1.0], "Al50": [1.69, -0.07, -1.7], "N62": [-0.58, -2.35, 0.32], "N36": [0.36, 1.23, -2.19], "N96": [0.35, 1.2, 2.78], "N33": [1.2, -1.84, -2.18], "N43": [-1.89, -1.04, -2.27], "N66": [0.8, 2.98, 0.31], "Al51": [0.77, 2.99, -1.6], "N103": [-1.86, -1.1, 2.82], "Ga83": [3.44, 0.42, 0.93], "N93": [1.24, -1.88, 2.9], "Ga89": [-2.95, 2.19, 1.04], "Ga108": [-1.41, 0.71, 3.45], "Ga110": [1.66, -0.09, 3.53], "N70": [-3.6, -1.58, 0.3], "N64": [2.53, -3.14, 0.34], "N38": [3.46, 0.44, -2.21], "Al84": [2.54, 3.5, 0.94], "N98": [3.45, 0.42, 2.88], "Ga111": [0.79, 2.98, 3.55], "N5": [1.73, -0.08, -4.58]}, "top, those over 0.1 Å from the start": {"H293": [0.0, 0.0, 0.0], "N65": [1.47, -0.06, 0.19], "Al81": [0.54, 1.36, 1.01], "Ga48": [-1.37, 0.71, -1.61], "Al50": [1.67, -0.06, -1.84], "N5": [1.72, -0.08, -4.48]}, "end, those over 0.1 Å from the start": {"H293": [1.6, -0.28, -0.46], "N65": [1.6, -0.08, 0.53], "Al81": [0.41, 1.29, 0.98], "Ga48": [-1.41, 0.75, -1.54], "Ga78": [1.18, -1.93, 1.06], "Al50": [1.69, -0.01, -2.44], "Ga89": [-2.76, 2.02, 0.94], "N5": [1.71, -0.05, -4.36]}}, "other_routes_in_r²SCAN": ["Its top lies 0.05 eV over the given one's.", "Its top lies 0.08 eV over the given one's."], "run_times": ["r²SCAN relaxation in our DFT code (292 atoms): 58 s on 16 vCPUs (AMD EPYC).", "r²SCAN single point with a search for lower states in our DFT code, 4 runs (292 atoms): 137 to 389 s each on 16 vCPUs (AMD EPYC, AMD EPYC 9755, Intel Xeon).", "sketches of the reaction's routes from a model of springs: 5 s on 2 vCPUs (AMD EPYC).", "searches for saddles and their ends with a learned potential, and not DFT (292 atoms): 74 s on one shared H100.", "r²SCAN single point in our DFT code, 4 runs (292 atoms): 43 to 95 s each on 16 vCPUs (AMD EPYC, AMD EPYC 9R45, Intel Xeon 6975P-C).", "r²SCAN relaxation of a reaction's end in our DFT code, 8 runs (292 atoms): 123 to 294 s each on 16 vCPUs (AMD EPYC 9755, Intel Xeon).", "r²SCAN elastic band in our DFT code, 3 runs (292 atoms): 705 to 2,216 s each on 16 vCPUs (AMD EPYC, Intel Xeon).", "HSE06 relaxation in our DFT code (292 atoms): 342 s on 16 vCPUs (AMD EPYC).", "HSE06 single point with a search for lower states in our DFT code (292 atoms): 37 s on one H200.", "HSE06 relaxation of a reaction's end in our DFT code, 2 runs (292 atoms): 477 to 606 s each on 16 vCPUs (AMD EPYC 9755, Intel Xeon).", "HSE06 elastic band in our DFT code (292 atoms): 3,274 s on 32 vCPUs (AMD EPYC 9755).", "HSE06 single point with a search for lower states in our DFT code, 3 runs (292 atoms): 36 to 38 s each on one H100.", "HISS single point with a search for lower states in our DFT code, 3 runs (292 atoms): 51 to 54 s each on one H100.", "HISS single point with a search for lower states in our DFT code (292 atoms): 59 s on one H200.", "r²SCAN displacements of hydrogen in our DFT code, 3 runs (292 atoms): 297 to 576 s each on 16 vCPUs (Intel Xeon)."]}